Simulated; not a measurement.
{"formula": "NaSrBiSe3", "space_group": "P2_1/m", "property": "relaxed structure and formation energy", "method": {"name": "r²SCAN+rVV10", "program": "dft"}, "notes": ["A learned potential took the relaxation's first steps, and DFT finished it. No distortion of lower symmetry was looked for, except any that an order of spins or orbitals brings, so the crystal may be unstable against one.", "The values with spin–orbit coupling rest on a further run, with no atom moved. All the others leave it out. In our tests on four compounds of Pb, formation energies lay 0.12 eV per atom below measured enthalpies on average without the coupling, and 0.03 below with it.", "The hull is built from a list of measured and predicted phases of these elements, in the same method. Most of those were relaxed by a learned potential and then loosely by DFT, which in a few left the potential's cell as it was.", "Without spin–orbit coupling, which lowers free atoms of Tl, Pb, Bi and Po, the cohesive energy is too high.", "A label such as Se1 counts that element's sites, in the structure's order.", "Our list of phases has no other structure of this formula, so none was compared.", "Without spin–orbit coupling, the gap in r²SCAN+rVV10 of a compound of Pb, Bi or Po can be far wider than the real one, as it is in PbTe and Bi₂Te₃.", "With spin–orbit coupling a gap in r²SCAN+rVV10 is usually too narrow, so it needn't be nearer the real one than the gap without."], "structure": {"cell": {"a": 7.483, "b": 4.271, "c": 10.503, "beta": 89.98}, "sites": [["Na", "2e", 0.2501, 0.25, 0.0028], ["Sr", "2e", 0.5842, 0.25, 0.3274], ["Bi", "2e", 0.905, 0.25, 0.6841], ["Se", "2e", 0.2424, 0.25, 0.4951], ["Se", "2e", 0.5979, 0.25, 0.8341], ["Se", "2e", 0.93, 0.25, 0.1703]], "relaxed_in": "r²SCAN+rVV10", "before_relaxation": {"source": "a calculated one from the Alexandria database", "space_group": "P2_1/m", "cell": {"a": 7.578, "b": 4.319, "c": 10.694, "beta": 90.15}, "sites": [["Na", "2e", 0.2471, 0.25, 0.0074], ["Sr", "2e", 0.5823, 0.25, 0.3281], ["Bi", "2e", 0.9063, 0.25, 0.6812], ["Se", "2e", 0.242, 0.25, 0.4953], ["Se", "2e", 0.6, 0.25, 0.8305], ["Se", "2e", 0.9284, 0.25, 0.1746]]}}, "values": {"formation_energy_eV_per_atom": -1.341, "energy_above_hull_meV_per_atom": 27, "cohesive_energy_eV_per_atom": 3.63, "band_gap_eV": 1.93, "gap_is_direct": false, "least_direct_gap_eV": 2.03, "density_g_per_cm3": 5.51, "volume_Å3_per_atom": 27.97, "magnetic_order": "none", "formation_energy_with_spin_orbit_eV_per_atom": -1.292, "band_gap_with_spin_orbit_eV": 1.38, "least_direct_gap_with_spin_orbit_eV": 1.47, "dimensions_of_bonding": 3, "is_polar": false, "nearest_neighbours_Å": {"Bi–Se": 2.79, "Na–Se": 2.96, "Sr–Se": 3.05}, "neighbours": {"Na": "6 Se at 2.96 to 3.15 Å [NaSe₆ octahedron]", "Sr": "6 Se at 3.05 to 3.12 Å [SrSe₆ octahedron, angles 86 to 94°]", "Bi": "6 Se at 2.79 to 3.21 Å [BiSe₆ octahedron, uneven bonds, angles 84 to 95°]", "Se1": "3 Bi (2 at 3.05 and 1 at 3.21 Å) and 3 Sr (1 at 3.10 and 2 at 3.12 Å)", "Se2": "1 Bi at 2.79 Å, 3 Na (2 at 2.96 and 1 at 3.15 Å) and 2 Sr at 3.05 Å", "Se3": "2 Bi at 2.90 Å, 3 Na (1 at 2.97 and 2 at 3.11 Å) and 1 Sr at 3.07 Å"}, "lowest_mixture_of_other_formulas": [{"formula": "NaBiSe2", "space_group": "R-3m", "share_of_atoms": 0.667, "formation_energy_eV_per_atom": -0.859, "structure_is_from": "the Materials Project"}, {"formula": "SrSe", "space_group": "Fm-3m", "share_of_atoms": 0.333, "formation_energy_eV_per_atom": -2.388, "structure_is_from": "the Materials Project"}], "energy_above_that_mixture_meV_per_atom": 27}, "notes_on_the_results": {"notes": ["Through its 6 Se, Na shares edges with 6 Na, 3 Sr and 3 Bi, and corners with 3 Sr and 3 Bi. Through its 6 Se, Sr shares edges with 3 Na, 4 Sr and 5 Bi, and corners with 3 Na and 3 Bi. Through its 6 Se, Bi shares edges with 3 Na, 5 Sr and 4 Bi, and corners with 3 Na and 3 Sr.", "The formation energy is relative to bcc Na, fcc Sr (ferromagnetic in r²SCAN+rVV10, unlike the real metal; the moments lower that metal by about 8 meV per Sr atom), rhombohedral Bi and trigonal Se.", "No moments survive from a start with parallel spins.", "The band gap is indirect, from a point near k = (0.5, 0.14, 0) to the zone-boundary point k = (0, 0, 0.5). The least direct gap lies at the zone-boundary point k = (0, 0, 0.5). Here k is in the reciprocal axes of the conventional cell."], "on_the_method": {"known_error": "On compounds with a large volume per atom in our tests, it missed measured formation enthalpies by 0.06 eV per atom and volumes by 1.7% on average. Its competing phases and elements may have used any of our builds. Put on one zero, their energies agreed within 0.13 meV per atom in nine of ten, but about one magnetic run in fifty ended in another state."}}, "run_times": {"relaxation_and_ground_state": ["The learned potential PET-MAD, first guess at the structure, which DFT may not use (12 atoms): 11 s on 4 vCPUs (AMD EPYC).", "r²SCAN+rVV10 single point, 2 runs (12 atoms): 7 s (24 k-points) and 18 s (30 k-points, spin-polarised) on 4 vCPUs (Intel Xeon).", "r²SCAN+rVV10 single point (12 atoms, 120 k-points): 10 s on 16 vCPUs (Intel Xeon).", "r²SCAN+rVV10 relaxation (12 atoms, 30 k-points, 7 steps): 11 s on 16 vCPUs (Intel Xeon).", "r²SCAN+rVV10 single point with band energies, 2 runs (12 atoms, 30 k-points): 10 s (bands at 37 k-points) and 13 s (bands at 69 k-points) on 16 vCPUs (Intel Xeon).", "r²SCAN+rVV10 single point with band energies (12 atoms, 30 k-points, bands at 9 k-points): 12 s on 4 vCPUs (Intel Xeon).", "r²SCAN+rVV10+SOC single point with band energies, 2 runs (12 atoms, 24 k-points): 15 s (with a search for the band edges over many further k-points) and 19 s (bands at 13 k-points) on 16 vCPUs (Intel Xeon).", "Together these used 24 vCPU-minutes."]}}